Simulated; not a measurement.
{"formula": "YTa3N6", "space_group": "P2_1/m", "property": "point defect", "of": {"defect": "N vacancy", "site": ["N", "2e", 0.4719, 0.25, 0.0956]}, "method": {"name": "HSE06 supercell at one k-point, with the atoms held where r²SCAN left them after a search in PBEsol, and corrected for its size", "program": "VASP 6.6.1, with our DFT code for the band gap and the permittivities, and pydefect 0.10.1 for the correction", "known_error": "Seven anion vacancies' levels were 0.5 eV from measured ones on average."}, "notes": ["A shallow level's depth isn't the hybrid's own, since the model takes its mass and permittivity from the study in r²SCAN."], "caution": "Some of these results are doubtful; see the notes after them.", "structure": {"cell": {"a": 8.531, "b": 3.151, "c": 8.862, "beta": 107.64}, "sites": [["Y", "2e", 0.0761, 0.25, 0.1959], ["Ta", "2e", 0.1641, 0.25, 0.5853], ["Ta", "2e", 0.4849, 0.25, 0.3273], ["Ta", "2e", 0.6807, 0.25, 0.0098], ["N", "2e", 0.1389, 0.25, 0.9496], ["N", "2e", 0.3866, 0.25, 0.5332], ["N", "2e", 0.4719, 0.25, 0.0956], ["N", "2e", 0.6928, 0.25, 0.767], ["N", "2e", 0.7542, 0.25, 0.2732], ["N", "2e", 0.9259, 0.25, 0.5918]], "relaxed_in": "r²SCAN", "starting_structure": "a calculated one from the Alexandria database"}, "values": {"host_band_gap_eV": 1.29, "stable_charges": [3, 2, 1, 0], "further_charges_may_be_stable": true, "transition_levels": [{"charges": "+3/+2", "above_valence_band_eV": 1.29, "below_conduction_band_eV": 0.0, "kind": "shallow donor"}, {"charges": "+2/+1", "above_valence_band_eV": 1.29, "below_conduction_band_eV": 0.0, "kind": "shallow donor"}, {"charges": "+1/0", "above_valence_band_eV": 1.29, "below_conduction_band_eV": 0.0, "kind": "shallow donor"}]}, "ground_state": {"method": "r²SCAN", "program": "our DFT code", "energy_above_hull_meV_per_atom": 58, "magnetic_order": "none"}, "notes_on_the_results": {"notes": ["Charges from +3 to +1 were calculated, in a supercell of 80 atoms whose images lie 10.3 Å apart. There, at one mean-value k-point, away from Γ, VASP relaxed seven defect structures with PBEsol, and then, with r²SCAN, the best at each charge that the defect held. A relaxation stops, often at its first step in the second functional, once it is predicted to gain under 4 meV more in the first or 8 meV in the second, and that gain is counted. One that runs out of steps may have up to 50 meV left. The size correction (after Kumagai and Oba) uses a static permittivity taken as 55 to over 200 by axis. In our DFT code's perturbation theory with r²SCAN a polar vibration is too near zero in frequency to fix the permittivity, and that vibration is taken as real and very soft. Of three sites it is on the one that is lowest at a charge of +3, by 1.30 and 1.80 eV in PBEsol. Its other charges were started only there, and on another site its levels may differ. Of the six sites that N has, only three were calculated.", "VASP then ran HSE06 on two of the defect's structures and on the perfect cell, with the atoms held. Those are the states that were stable in r²SCAN or might become so, and the hybrid hasn't tested any other charge. The valence-band top is the perfect cell's highest level, moved by r²SCAN's step from its k-point to the true top, and the gap of 1.3 eV is HSE06's by our DFT code. These values leave out spin–orbit coupling, which narrows the ground state's gap by 0.02 eV.", "As the Fermi level rises through the gap, the defect's charge goes from +3 to +2, then +1, then 0. (+3/+2) is shallow: no deeper state of its electron was found, and a hydrogen-like model with a calculated band mass of 0.71 free-electron masses binds it by under 0.01 eV. (+2/+1) is shallow: no deeper state of its electron was found, and a hydrogen-like model with a calculated band mass of 0.71 free-electron masses binds it by under 0.01 eV. (+1/0) is shallow: no supercell had that charge, and a hydrogen-like model with a calculated band mass of 0.71 free-electron masses binds it by under 0.01 eV. No negative state was found to be stable in the gap.", "Counting from the valence-band top, the study from r²SCAN's energies, in the same gap, has (+3/+2) shallow, under 0.01 eV from the conduction-band bottom by a hydrogen-like model; (+2/+1) shallow, under 0.01 eV from the conduction-band bottom by a hydrogen-like model; (+1/0) shallow, under 0.01 eV from the conduction-band bottom by a hydrogen-like model.", "At a charge of +3, its 4 nearest Ta (at first 2.02 to 2.14 Å away) move about 0.2 Å outwards, and its 3 nearest N (at first 2.46 Å away) move about 0.3 Å inwards.", "In HSE06 some of the charge is in a band at a charge of +2, so that state is left out.", "No run was made at a charge of 0, so a deeper state there isn't ruled out. No run was made at a negative charge, since the search stops where PBEsol shows no level of the defect's own for more electrons, so such a state isn't ruled out.", "These further numbers aren't settled. A state at a charge of +2 isn't counted, since some of the charge is in a band. If it is counted, then by HSE06's own states, at +3 and +2, (+3/+2) lies 0.40 eV inside the conduction band. The energy of so spread an electron depends on the cell. At its one k-point, the perfect crystal's lowest empty level lies 0.61 eV above the conduction-band bottom, and the electron gains up to 0.14 eV by exchange with itself.", "The remaining notes are on the crystal's structure and ground state.", "At its size, the gap in r²SCAN is typically 20 to 40% too narrow, by our tests, and can be under half the real one."]}, "run_times": {"this_property": ["Our DFT code, HSE06 single point with band energies (20 atoms, 70 k-points, bands at 1 k-point): 2.0 min on 16 vCPUs (AMD EPYC).", "Our DFT code, HSE06 single point (20 atoms, 70 k-points): 1.9 min on 16 vCPUs (AMD EPYC).", "Our DFT code, r²SCAN single point with band energies (20 atoms, 108 k-points, bands at 4 k-points): 17 s on 4 vCPUs (AMD EPYC).", "Our DFT code, r²SCAN DFPT Γ-point phonons, permittivity and Born charges with their ground state (20 atoms, 90 k-points, further k-points of its own for the field's response): 2.9 min on 16 vCPUs (AMD EPYC).", "Our DFT code, r²SCAN DFPT Γ-point phonons with their ground state (20 atoms, 384 k-points): 2.7 min on 16 vCPUs (AMD EPYC).", "pydefect, finite-size charge corrections, 10 runs: 2 to 3 s each on 4 vCPUs, summing to 25 s.", "Its runs, timed or not, include those on the perfect crystal, and the semilocal search for the defect's structures."]}}